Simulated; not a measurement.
{"formula": "Sr2Hf3O8", "space_group": "C2/m", "property": "point defect", "of": {"defect": "F on O's site", "site": ["O", "8j", 0.1027, 0.2169, 0.8912]}, "method": {"name": "r²SCAN supercell at one k-point, searched from several starting structures in PBEsol, relaxed in VASP, given its energies by single points in our DFT code, corrected for its size, and set against HSE06's band edges", "program": "VASP 6.6.1 for the supercells' structures, with our DFT code for their energies, our DFT code for the band edges and the permittivity, and pydefect 0.10.1 for the correction", "known_error": "Twenty donors' levels were 0.15 eV from measured ones on average, but the seven deeper than 0.1 eV were 0.4 off and the worst 1.4; formation energies were 0.5 eV off for Schottky and Frenkel pairs, nearly all in halides, and a like calculation of neutral oxygen vacancies was 0.8 eV off. All those tests but the oxygen vacancies' had VASP's energies for the supercells, and not our DFT code's. The cells weren't relaxed again in our DFT code, which would usually change the energies only slightly. A capture's relaxation and emission peak are more sensitive to that."}, "notes": ["The remaining notes are on the crystal's structure and ground state.", "The gap in r²SCAN is typically 20 to 30% too narrow, by our tests."], "caution": "Some of these results are doubtful; see the notes after them.", "values": {"host_band_gap_eV": 5.95, "stable_charges": [1, 0], "further_charges_may_be_stable": true, "transition_levels": [{"charges": "+1/0", "above_valence_band_eV": 5.08, "below_conduction_band_eV": 0.87, "kind": "electron localised at the defect"}], "formation_energy_with_fermi_level_at_valence_band_top_eV": {"+1": -3.93, "0": 1.15, "-1": 7.29}, "formation_energy_with_fermi_level_in_mid_gap_eV": -0.95, "growth_for_these_energies": {"favours_the_defect": "most", "chemical_potentials_from_elements_at_0_K_eV": {"F": -5.77, "O": -5.67}, "in_equilibrium_with": ["the phases into which the crystal would decompose, in its place", "solid HfO₂ from the Materials Project", "solid SrHfO₃ from the Materials Project", "solid SrF₂ from the Materials Project", "solid Hf₆O (structure by analogy)"]}, "unpaired_electrons": {"+1": 0, "0": 1}, "capture_of_a_carrier": {"charge_before": 0, "captures": "hole", "zero_phonon_line_eV": 5.08, "relaxation_energy_eV": 1.26, "mean_phonon_energy_meV": 58, "huang_rhys_factor": 21.6, "classical_barrier_to_nonradiative_capture_eV": 2.89, "emission_peak_if_radiative_eV": 3.82, "emission_width_at_300_K_eV": 0.71}}, "structure": {"cell": {"a": 11.859, "b": 6.515, "c": 5.451, "beta": 110.71}, "sites": [["Sr", "4i", 0.2798, 0, 0.8409], ["Hf", "2a", 0, 0, 0], ["Hf", "4h", 0, 0.2629, 0.5], ["O", "4i", 0.0961, 0, 0.4071], ["O", "4i", 0.3969, 0, 0.5445], ["O", "8j", 0.1027, 0.2169, 0.8912]], "relaxed_in": "r²SCAN", "starting_structure": "a calculated one from the Alexandria database"}, "ground_state": {"method": "r²SCAN", "program": "our DFT code", "energy_above_hull_meV_per_atom": 69, "magnetic_order": "none"}, "notes_on_the_results": {"notes": ["Charges from +1 to −1 were calculated, in a supercell of 65 atoms whose images lie 9.9 Å apart. There, at one mean-value k-point, away from Γ, VASP relaxed 13 defect structures with PBEsol, and then, with r²SCAN, the best at each charge that the defect held. A relaxation stops, often at its first step in the second functional, once it is predicted to gain under 4 meV more in the first or 8 meV in the second, and that gain is counted. One that runs out of steps may have up to 50 meV left. The size correction (after Kumagai and Oba) uses a static permittivity of 9.4 to 17.6 by axis. Of three sites it is on the one that is lowest at a charge of +1, by 0.03 and 0.24 eV in PBEsol. Its other charges were started only there, and on another site its levels may differ.", "Aligned by the mean electrostatic potential, HSE06's valence-band top lies 0.73 eV below r²SCAN's, and its conduction-band bottom 0.37 eV above r²SCAN's, whose gap is 4.86 eV with the supercell's settings. These values leave out spin–orbit coupling, which hardly changes the ground state's gap. Unless it is said below, a deep level stays put while those edges move, so its depth changes by that edge's shift.", "The formation energies and levels are from single points in our DFT code with r²SCAN, at the same k-point, on the structures that VASP relaxed: the perfect cell's and the defect's at charges of +1 and −1, and also as the trapped electron distorts it. The elements' energies are our DFT code's too, as the chemical potentials are. The structures, the spins, the orbitals that decide which states count and the relaxation that follows a capture are VASP's. So are r²SCAN's own gap and band edges above, and the energy by which the perfect crystal traps a carrier, which therefore compares only roughly with the energies here.", "At the level (+1/0) the electron is localised on a pair of Hf that were 3.22 Å apart. Its energy is taken from the orbital that it fills, in the distorted cell with that orbital empty, since r²SCAN would spread it out, and moves with the conduction-band bottom from r²SCAN to HSE06. It isn't known whether the defect can turn negative, since no starting structure put a second electron into the first one's distortion.", "At a charge of +1, it has 2 Hf at 2.24 to 2.27 Å, 2 Sr at 2.51 to 2.71 Å and 1 O at 2.71 Å, where O had 2 Hf at 2.08 Å, 2 Sr at 2.46 to 2.63 Å and 1 O at 2.74 Å. At a charge of 0 the defect has the localised electron. It is shared by two Hf, which close from 3.22 to 3.03 Å and hold 37% and 30% of its orbital.", "These energies put the crystal 69 meV per atom above its competing phases of other formulas, so it is taken as level with them, which narrows the chemical potentials' range or fixes them.", "At a charge of 0 the defect can capture a hole from the valence-band top, which frees 5.08 eV. The atoms then move, by 3.2 amu^½ Å in mass-weighted distance, and give 1.26 eV to phonons, so the emission peaks at 3.82 eV. Of that relaxation, 0.39 eV is the correction for the cell's size, mostly for the ions' polarisation beyond it. The motion and its forces are only those within the cell. By the forces that set off that motion, the phonons' mean energy is 58 meV, and so the Huang–Rhys factor is 22. That makes the band 0.64 eV wide at half its height in the cold, and 0.71 eV at 300 K. The two states' parabolas cross 2.9 eV up, which is the classical barrier to capture without light. Any error in HSE06's gap passes into these energies. Stiff modes rule the phonons' mean energy, so the Huang–Rhys factor is a lower bound. The hole is taken from its band's edge, though by this method it first traps itself in this crystal, by 0.79 eV, which would lower the zero-phonon line by as much. In our tests in GaN, this method's emission peaks were 0.15 to 0.9 eV too low.", "At a charge of −1 the extra electrons spread widely from each of the search's usual starting structures that settled in PBEsol, whose conduction band lies too low. So four distorted starting structures were relaxed again at a k-point where that band lies 0.18 eV higher. The lowest structure that kept those electrons localised was relaxed in r²SCAN at the usual k-point, and kept them there too.", "By this method an electron also traps itself in the perfect crystal, by 0.34 eV, so no more than the rest of its depth binds it to the defect.", "F₂ and O₂ are taken as no richer than at 1000 K and 1 bar, and all else is at 0 K. With the Fermi level less than 3.93 eV above the valence-band top its energy is below zero, so it would form until it had pushed the Fermi level back. No growth is in equilibrium with so unstable a crystal. Its own atoms' chemical potentials are on average 0.07 eV higher than those that are used, and one element's may be many times that, which would shift the formation energies, but not the levels.", "Only the nearest neighbours are listed, so longer bonds may be left out. HSE06 often makes so wide a gap too narrow, by a few tenths of an eV or, in the widest, by over 2 eV, so levels may lie further from one edge or both than is given, and one just inside the true gap may be missed. The edges' error also passes into the formation energies of charged states, and of those with a shallow or localised carrier."]}, "run_times": {"this_property": ["Our DFT code, r²SCAN single point, 5 runs: from 8 s (13 atoms, 48 k-points) to 74 s (65 atoms, 1 k-point, charged cell) on 4 vCPUs (Intel Xeon), summing to 4.5 min.", "Our DFT code, HSE06 single point with band energies (13 atoms, 30 k-points, bands at 5 k-points): 40 s on 16 vCPUs (AMD EPYC).", "Our DFT code, r²SCAN single point with band energies (13 atoms, 135 k-points, bands at 4 k-points): 20 s on 4 vCPUs (Intel Xeon 6975P-C).", "Our DFT code, r²SCAN DFPT Γ-point phonons, permittivity and Born charges with their ground state (13 atoms, 48 k-points, further k-points of its own for the field's response): 5 s on one H100 GPU.", "pydefect, finite-size charge corrections, 20 runs: 2 to 4 s each on 4 vCPUs (AMD EPYC), summing to 49 s.", "Our DFT code, r²SCAN single point with band energies (13 atoms, 135 k-points, bands at 15 k-points): 49 s on 4 vCPUs (Intel Xeon).", "Its runs, timed or not, include those on the perfect crystal, and any on an element, but not those behind its hull of competing phases."]}}